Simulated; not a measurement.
{"formula": "La2Cu4AgAl3", "space_group": "P-4m2", "property": "optical response and colour of a metal", "method": {"name": "r²SCAN", "program": "dft", "known_error": "In our tests on 21 metals, its reflectance near 633 nm missed the measured one by 4 percentage points in the median, but by 19 to 28 in copper, TiN and AuAl₂, and in an earlier test by 38 in VN."}, "notes": ["The spectrum is that of independent particles, without local fields or spin–orbit coupling. The free electrons' damping isn't calculated, but taken as 0.1 eV. The transitions between bands are smeared by 0.1 eV, and their lifetimes, which would smooth peaks and dips, are left out.", "A reflectance is a flat surface's at normal incidence, and the colour is that of its mirror reflection in daylight. They and ε are means over polarisations. The film is free-standing and has that mean ε, and the sunlight is AM1.5G. The sphere is far smaller than the wavelength, and a value for a range is a mean over photon energy.", "r²SCAN puts the filled d bands of Cu too high, so any transitions from them begin too low, in a true metal by some tenths of an eV. r²SCAN misplaces the f levels of La, so the transitions from or to them are unreliable.", "The lowest plasmon is taken as the first energy at which ε₁ rises through zero with an ε₂ under 2, or under 5 if that zero is sharp. The strongest peak of energy loss can lie far higher. Over 8 eV ε₁ often grazes zero, so the plasmon can be many eV wide, and another zero could have counted. Its energy hasn't been tested against measurement."], "structure": {"cell": {"a": 4.375, "c": 9.928}, "sites": [["La", "2g", 0, 0.5, 0.2449], ["Cu", "1a", 0, 0, 0], ["Cu", "1b", 0.5, 0.5, 0], ["Cu", "2g", 0, 0.5, 0.6351], ["Ag", "1c", 0.5, 0.5, 0.5], ["Al", "1d", 0, 0, 0.5], ["Al", "2g", 0, 0.5, 0.882]], "relaxed_in": "r²SCAN", "starting_structure": "a calculated one from the Alexandria database"}, "values": {"unscreened_plasma_energy_of_free_electrons_eV": 4.13, "least_unscreened_plasma_energy_over_polarisations_eV": 3.34, "polarisation_of_plasmon_and_onset": "across c", "lowest_plasmon_eV": 12.47, "interband_onset_eV": null, "reflectance_percent": {"450 nm": 52, "550 nm": 55, "633 nm": 61, "650 nm": 62}, "permittivity_at_633_nm": {"ε1": -6.9, "ε2": 13}, "interband_ε2": {"0.5 eV": 92, "0.75 eV": 49, "1 eV": 33, "1.25 eV": 27, "1.5 eV": 17, "2 eV": 13, "3 eV": 7.6, "5 eV": 7.7}, "plasmonic_quality_−ε1/ε2_at_633_nm": 0.52, "colour_CIELAB": {"L*": 80, "a*": 4, "b*": 4, "C*": 6}, "sunlight_absorbed_by_an_opaque_piece_percent": 35, "daylight_through_a_10_nm_film_percent": 35, "width_of_hyperbolic_range_eV": 0.0, "absorption_of_a_small_sphere_in_water_um2_per_um3": {"400 to 700 nm": 25, "700 to 1350 nm": 5.1}, "mean_interband_ε2_from_800_to_2500_nm": 39}, "ground_state": {"method": "r²SCAN", "program": "dft", "energy_above_hull_meV_per_atom": 84, "magnetic_order": "none"}, "notes_on_the_results": {"notes": ["The free electrons' plasma energy is 4.13 eV (4.5 across c and 3.3 along c). The plasmon is given for light polarised across c, where the crystal conducts best. That polarisation's ε₁ first rises through zero at 3.38 eV, but with an ε₂ of 5.5 that is too damped to count as a plasmon. The lowest zero that is sharp, or has little loss, is the plasmon at 12.47 eV.", "Up to 8 eV, the mean ε₂ of the transitions between bands has a local peak of 9.2 at 4.1 eV. For light polarised across c, the ε₂ of the transitions between bands is already over 1 at 0.3 eV, the lowest energy that is looked at, so no onset is given. A clear window, in which it stays under 1 just above the plasmon, is looked for only where the plasmon lies under 5 eV.", "At 633 nm, depending on the polarisation, it reflects 58% across c and 67% along c, a contrast of 9 points.", "Between 0.5 and 5 eV, a small sphere of it in water absorbs with its most prominent peak at 3.22 eV, where its cross-section for each volume is 52 μm² per μm³ and ε is −1.7 + 5.5i for the polarisation that absorbs most. By 5 eV that cross-section has risen further, to 65. The sphere's plasmon needs ε₁ near −3.5 and a small ε₂.", "From 4.07 eV to 4.22 eV, ε₁ is negative for one polarisation and positive for another, and that is the widest of several such stretches. But to count as hyperbolic it has to be larger in size than ε₂ in both, and no such range is 0.05 eV wide. Within that stretch it comes nearest at 4.13 eV, where ε is 0.51 + 9.3i across c and −0.45 + 8.9i along c."]}, "run_times": {"this_property": ["r²SCAN single point with independent-particle optics (10 atoms, 294 k-points, 147-point k-mesh for the optics, 146 bands, k·p interpolation between the k-points): 94 s on 4 vCPUs (AMD EPYC)."]}}